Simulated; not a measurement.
{"formula": "CdRh2O4", "space_group": "Fd-3m", "property": "relaxed structure and formation energy", "method": {"name": "r²SCAN", "program": "dft", "known_error": "On oxides and halides in our tests, it missed measured formation enthalpies by 0.07 eV per atom and volumes by 1% on average. Its competing phases and elements may have used one too. Put on one zero, their energies agreed within 0.13 meV per atom in nine of ten, but about one magnetic run in fifty ended in another state."}, "notes": ["A learned potential took the relaxation's first steps, and DFT finished it. No distortion of lower symmetry was looked for, except any that an order of spins or orbitals brings, so the crystal may be unstable against one.", "The hull is built from a list of measured and predicted phases of these elements, in the same method. Most of those were relaxed by a learned potential and then loosely by DFT, which in a few left the potential's cell as it was.", "In our tests the cohesive energies of 22 transition metals missed by 0.4 eV per atom on average, and a compound carries its elements' errors in proportion.", "The formation energy is relative to hcp Cd, fcc Rh and O₂ molecules.", "Our list of phases has no other structure of this formula, so none was compared.", "The gap of an oxide of Zn, Cd, In or tetravalent Sn in r²SCAN is often half the real one."], "values": {"formation_energy_eV_per_atom": -1.05, "energy_above_hull_meV_per_atom": 0, "cohesive_energy_eV_per_atom": 4.38, "band_gap_eV": 1.26, "gap_is_direct": true, "least_direct_gap_eV": 1.26, "density_g_per_cm3": 7.46, "volume_Å3_per_atom": 12.15, "magnetic_order": "none", "dimensions_of_bonding": 3, "is_polar": false, "nearest_neighbours_Å": {"Rh–O": 2.05, "Cd–O": 2.18}, "neighbours": {"Cd": "4 O at 2.18 Å [CdO₄ tetrahedron]", "Rh": "6 O at 2.05 Å [RhO₆ octahedron, angles 81 to 99°]", "O": "3 Rh at 2.05 Å and 1 Cd at 2.18 Å"}, "shortest_distances_of_other_pairs_Å": {"Rh–Rh": 3.11, "Cd–Rh": 3.65, "Cd–Cd": 3.81}, "lowest_mixture_of_other_formulas": [{"formula": "Rh2O3", "space_group": "Pbcn", "share_of_atoms": 0.714, "formation_energy_eV_per_atom": -0.894, "structure_is_from": "the Materials Project"}, {"formula": "CdO", "space_group": "Fm-3m", "share_of_atoms": 0.286, "formation_energy_eV_per_atom": -1.257, "structure_is_from": "the Materials Project"}], "energy_above_that_mixture_meV_per_atom": -52}, "structure": {"origin_choice": 2, "cell": {"a": 8.795}, "sites": [["Cd", "8a", 0.125, 0.125, 0.125], ["Rh", "16d", 0.5, 0.5, 0.5], ["O", "32e", 0.2679, 0.2679, 0.2679]], "relaxed_in": "r²SCAN", "before_relaxation": {"source": "a measured one from the Crystallography Open Database", "space_group": "Fd-3m", "origin_choice": 2, "cell": {"a": 8.722}, "sites": [["Cd", "8a", 0.125, 0.125, 0.125], ["Rh", "16d", 0.5, 0.5, 0.5], ["O", "32e", 0.2662, 0.2662, 0.2662]]}}, "measured": ["Measured at 295 K: a = 8.722 Å (Inorganic Chemistry, 2012; COD 4329525). The relaxed volume is 2.5% larger. In the measured cell, the relaxed fractional coordinates put every atom within 0.03 Å of its measured place."], "notes_on_the_results": {"notes": ["Through its 4 O, Cd shares corners with 12 Rh. Through its 6 O, Rh shares edges with 6 Rh, and corners with 6 Cd.", "The relaxed crystal is itself among the listed phases, one from the Materials Project, and the Materials Project or the COD lists a sample in its space group.", "No moments survive from a start with parallel spins.", "The band gap is direct, at a point near k = (0.9, 0, 0). Here k is in the reciprocal axes of the conventional cell."]}, "run_times": {"relaxation_and_ground_state": ["The learned potential PET-MAD, first guess at the structure, which DFT may not use (14 atoms): 11 s on 4 vCPUs (AMD EPYC).", "r²SCAN single point, 2 runs (14 atoms): 8 s (4×4×4 k-mesh, spin-polarised) and 12 s (6×6×6 k-mesh) on 4 vCPUs (Intel Xeon).", "r²SCAN relaxation (14 atoms, 4×4×4 k-mesh, 5 steps): 9 s on 4 vCPUs (Intel Xeon).", "r²SCAN single point with band energies, 3 runs (14 atoms, 4×4×4 k-mesh): from 4 s (bands at 6 k-points) to 8 s (bands at 17 k-points) on 4 vCPUs, summing to 20 s.", "Together these used 4.0 vCPU-minutes."]}}